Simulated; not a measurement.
{"formula": "LiH2SI", "space_group": "Pmma", "property": "effective masses", "method": {"name": "r²SCAN+rVV10 without spin–orbit coupling or phonons, as the bare bands' conductivity masses, averaged over each edge's carriers at 300 K", "program": "The DFT code and BoltzTraP2 26.3.1", "known_error": "In our tests against HSE06 with spin–orbit coupling, r²SCAN's mean masses were 8% off for the electrons of 12 semiconductors and 13% off for the holes of nine, which were mostly too light."}, "notes": ["The layers lie in the ab plane.", "A carrier's mass is the harmonic mean over directions.", "The distance to the next band is the least at one k-point, among the states within 0.1 eV of the edge.", "Spin–orbit coupling on its heavy atoms can change the masses markedly.", "Coordinates of k are in the reciprocal axes of the conventional cell.", "The remaining notes are on the crystal's structure and ground state.", "The gap in r²SCAN+rVV10 is typically 20 to 30% too narrow, by our tests.", "With spin–orbit coupling a gap in r²SCAN+rVV10 is usually too narrow, so it needn't be nearer the real one than the gap without."], "caution": "Some of these results are doubtful; see the notes after them.", "structure": {"cell": {"a": 7.11, "b": 4.274, "c": 6.415}, "sites": [["Li", "2a", 0, 0, 0], ["H", "4k", 0.25, 0.2282, 0.4374], ["S", "2e", 0.25, 0, 0.2907], ["I", "2f", 0.25, 0.5, 0.8215]], "relaxed_in": "r²SCAN+rVV10", "starting_structure": "a calculated one, made by putting other elements into a structure from the Materials Project or the Crystallography Open Database and relaxing it with the learned potential PET-OMat"}, "values": {"electron_mass_mₑ": 0.5, "electron_masses_by_direction_mₑ": {"along c": 0.25, "along b": 0.65, "along a": 1.8}, "electron_mass_within_layers_mₑ": 0.95, "electron_density_of_states_mass_mₑ": 0.65, "effective_density_of_conduction_states_at_300_K_per_cm3": 1.3e+19, "conduction_bottom_at": "zone-boundary point k = (0, 0.5, 0.5)", "distance_to_the_next_conduction_band_eV": 0.16, "hole_mass_mₑ": 1.4, "hole_masses_by_direction_mₑ": {"along b": 1.0, "along a": 1.2, "along c": 2.6}, "hole_mass_within_layers_mₑ": 1.1, "hole_density_of_states_mass_mₑ": 4.0, "effective_density_of_valence_states_at_300_K_per_cm3": 2e+20, "valence_top_at": "Γ", "distance_to_the_next_valence_band_eV": 0.0}, "ground_state": {"method": "r²SCAN+rVV10", "program": "dft", "energy_above_hull_meV_per_atom": 7, "magnetic_order": "none"}, "notes_on_the_results": {"notes": ["With spin–orbit coupling the valence top is at a point near k = (0.17, 0, 0), so the holes' masses may differ from these."]}, "run_times": {"this_property": ["r²SCAN+rVV10 single point with band energies (10 atoms, 48 k-points, bands at 60 k-points): 16 s on 4 vCPUs (Intel Xeon).", "r²SCAN+rVV10 single point with band energies, 5 runs (10 atoms, 48 k-points): from 7 s (bands at 260 k-points) to 11 s (bands at 320 k-points) on 16 vCPUs (Intel Xeon), summing to 48 s.", "BoltzTraP2, band interpolation and Boltzmann transport (10 atoms, 8 bands, 820 irreducible k-points): 32 s on 4 vCPUs (AMD EPYC).", "Together these used 16 vCPU-minutes."]}}